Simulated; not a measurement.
{"material": "amorphous Zr₇₃Hf₂₇ oxynitride with 26% N", "family": "amorphous high-κ oxides", "design": {"base": "Zr", "second": "Hf", "second_percent": 27, "third": null, "third_percent": 0, "fourth": null, "fourth_percent": 0, "nitrogen": 26}, "nominal_atomic_percent": {"Hf": 9.75, "N": 16.61, "O": 47.28, "Zr": 26.35}, "method": "One cell of this glass, which learned potentials quenched from the melt and DFT then relaxed. One cell's values scatter about the glass's. Springs kept the hot anions from pairing. So fast a quench leaves more disorder than a real glass has, and the composition may really crystallise or unmix. VASP then calculated the cells in r²SCAN+rVV10 at one k-point, without spin. A cell counts as relaxed if no force is over 0.15 eV/Å. A learned potential proposes how the ions follow a strain or a field, and directions in which it slides are pinned. That can leave one cell's modulus a fifth too high. The moduli are Voigt's averages, an upper bound. Neighbours are counted within 1.32 times the cation's usual distance to its three nearest anions, and their means are over the cations. The mean bond length averages each kind of bond's median. The formation energy is from the elements' crystals and molecules, whose runs had their own cutoff and k-meshes, with no correction. The electrons' responses are plain r²SCAN's. The spectrum is of independent electrons on a finer mesh, with the empty bands raised by HSE06's shift. Tauc's line is fitted where α is 30,000 to 200,000 per cm, and no gap is given where it ends well below the cells' lowest transitions. The index is at 633 nm, from ε∞ in a finite field, with that spectrum's dispersion.", "check_against_measurements": {"summary": "Against measurements on dense films and bulk glasses of oxides and oxynitrides, this method's mean error, and its root-mean-square error in a change, were: density 1% low and 5% (45 cases); Young's modulus 18% low and 21% (29 cases); index 1% high and 3% (34 cases); dielectric constant κ 3% low and 37% (76 cases); Tauc gap 13% low and 23% (31 cases, and 1 with no value). Over amorphous materials of all sorts, they were 1% high and 2% for 50 bond lengths, and 1% high and 13% for 53 coordination numbers. No formation energy or thermal conductivity was compared.", "properties": {"density": {"bar": "met", "least_change_taken_as_resolved": "12%"}, "Young's modulus": {"bar": "missed, with an error in a change of 21% (23% among films), against a bar of 11% and 64% for predicting no change", "least_change_taken_as_resolved": "26%"}, "refractive index": {"bar": "missed, with an error in a change of 4.1% among films, against a bar of 3.5% and 19% for predicting no change", "least_change_taken_as_resolved": "7%"}, "dielectric constant κ": {"bar": "missed, with an error in a change of 37% (45% among films), against a bar of 15% and 90% for predicting no change", "least_change_taken_as_resolved": "57%"}, "Tauc gap": {"bar": "missed, with an error in a change of 23%, against a bar of 9% and 39% for predicting no change", "least_change_taken_as_resolved": "26%"}, "mean bond length": {"bar": "missed, with an error in a change of 2.7% among films, against a bar of 2% and 22% for predicting no change", "least_change_taken_as_resolved": "4%"}, "mean coordination number": {"bar": "missed, with an error in a change of 13% (15% among films), against a bar of 10% and 69% for predicting no change", "least_change_taken_as_resolved": "17%"}}}, "known_limit": "In the comparison with measurements, five of nine films with much La or Zr had a calculated κ of 1.6 to 1.8 times the measured one, though two of LaLuO₃ had a third too little. So a rise in κ that comes from adding either may not be real.", "atoms_in_the_cell": {"Hf": 9, "N": 16, "O": 46, "Zr": 26}, "density_g_per_cm3": 7.015, "youngs_modulus_gpa": 163.288, "mean_coordination": 6.543, "mean_bond_length_angstrom": 2.165, "formation_energy_ev_per_atom": -3.129, "bulk_modulus_gpa": 133.723, "shear_modulus_gpa": 62.973, "failures": [], "structure_from_the_learned_potential": {"cubic_cell_side_angstrom": 10.584, "positions_angstrom": {"Hf": [[8.205, 3.905, 3.52], [5.171, 5.908, 7.284], [5.378, 5.581, 3.358], [3.077, 0.328, 1.782], [9.647, 7.933, 9.167], [8.555, 7.103, 5.204], [5.594, 5.49, 10.559], [9.969, 3.406, 5.927], [0.061, 2.754, 8.661]], "N": [[6.255, 3.702, 2.853], [9.177, 2.22, 4.434], [0.97, 4.001, 7.19], [1.968, 7.537, 3.098], [7.881, 8.984, 1.913], [10.227, 4.327, 10.067], [6.402, 4.652, 8.439], [9.536, 5.159, 5.12], [9.693, 7.454, 3.356], [6.491, 9.616, 8.659], [3.228, 1.304, 10.561], [8.763, 3.18, 7.759], [10.468, 1.515, 10.37], [4.481, 9.456, 1.46], [1.79, 5.787, 5.057], [8.522, 2.38, 1.735]], "O": [[1.546, 0.63, 5.861], [1.341, 4.776, 1.898], [7.41, 8.966, 4.838], [7.37, 6.009, 3.757], [2.401, 4.164, 10.269], [8.206, 6.853, 10.149], [7.354, 0.677, 6.658], [1.944, 10.271, 3.378], [10.43, 7.382, 0.765], [0.889, 6.797, 8.829], [3.522, 9.878, 8.69], [6.516, 0.522, 1.009], [4.568, 7.901, 6.93], [6.477, 0.684, 3.679], [9.42, 4.889, 2.285], [9.265, 6.305, 7.835], [7.021, 1.655, 9.447], [3.733, 2.104, 5.568], [6.209, 6.684, 1.533], [4.03, 4.047, 7.411], [1.537, 2.167, 2.172], [7.325, 4.457, 0.288], [8.961, 9.054, 7.543], [2.658, 7.225, 10.556], [2.306, 8.877, 6.427], [2.768, 6.362, 7.199], [10.098, 0.147, 2.475], [4.876, 10.183, 5.749], [4.544, 5.696, 5.287], [4.824, 3.557, 0.159], [4.842, 1.542, 8.127], [0.923, 9.191, 8.668], [6.541, 3.156, 5.523], [1.635, 9.674, 0.856], [1.132, 3.07, 4.733], [4.695, 6.657, 9.168], [6.889, 6.936, 6.51], [1.988, 1.738, 8.298], [10.155, 0.852, 7.617], [4.32, 1.84, 2.377], [9.106, 9.743, 10.056], [4.082, 5.549, 1.64], [4.739, 7.664, 3.593], [9.98, 10.207, 4.9], [10.434, 7.724, 5.937], [3.753, 3.967, 3.694]], "Zr": [[5.318, 0.142, 9.76], [3.135, 7.38, 5.164], [10.386, 3.084, 1.194], [0.462, 5.86, 3.499], [6.151, 9.396, 2.764], [8.339, 6.96, 1.719], [0.635, 6.038, 6.892], [6.607, 2.636, 1.072], [8.401, 4.949, 9.076], [2.914, 7.895, 8.544], [3.51, 7.652, 1.769], [0.453, 8.838, 2.462], [5.193, 2.316, 4.194], [8.151, 0.466, 4.86], [3.476, 2.878, 9.088], [3.395, 0.36, 6.735], [8.653, 0.259, 1.118], [2.752, 4.033, 5.71], [6.6, 2.821, 7.529], [0.7, 1.179, 4.04], [1.118, 5.792, 0.041], [1.466, 0.272, 9.777], [0.338, 9.659, 6.62], [8.345, 0.293, 8.469], [6.28, 8.982, 6.715], [3.153, 3.534, 1.693]]}}, "structure_relaxed_by_dft": {"cubic_cell_side_angstrom": 10.534, "positions_angstrom": {"Hf": [[8.122, 3.848, 3.558], [5.107, 5.933, 7.293], [5.358, 5.595, 3.383], [3.134, 0.363, 1.823], [9.513, 7.955, 8.964], [8.527, 6.974, 5.348], [5.591, 5.552, 0.026], [9.948, 3.265, 5.92], [0.025, 2.694, 8.65]], "N": [[6.211, 3.714, 2.812], [9.182, 2.13, 4.382], [1.033, 3.887, 7.178], [1.906, 7.537, 3.181], [8.086, 8.964, 1.959], [10.155, 4.255, 10.051], [6.371, 4.691, 8.438], [9.522, 5.063, 5.19], [9.627, 7.321, 3.481], [6.41, 9.596, 8.549], [3.24, 1.338, 10.525], [8.669, 3.141, 7.761], [10.416, 1.453, 10.333], [4.52, 9.43, 1.367], [1.803, 5.786, 5.106], [8.45, 2.366, 1.721]], "O": [[1.495, 0.691, 5.843], [1.365, 4.755, 1.905], [7.365, 8.851, 4.758], [7.339, 5.905, 3.859], [2.36, 4.157, 10.212], [8.261, 6.833, 10.102], [7.239, 0.664, 6.488], [2.087, 10.272, 3.442], [10.416, 7.304, 0.951], [0.785, 6.78, 8.807], [3.425, 9.818, 8.727], [6.56, 0.456, 0.964], [4.482, 7.914, 6.911], [6.5, 0.634, 3.616], [9.383, 4.826, 2.328], [9.122, 6.279, 7.683], [6.874, 1.685, 9.367], [3.707, 2.083, 5.492], [6.267, 6.77, 1.607], [4.172, 3.961, 7.343], [1.656, 2.157, 2.164], [7.294, 4.497, 0.333], [8.809, 9.035, 7.337], [2.602, 7.155, 10.502], [2.276, 8.875, 6.424], [2.786, 6.239, 7.28], [10.201, 0.293, 2.358], [4.778, 10.134, 5.615], [4.492, 5.714, 5.284], [4.802, 3.617, 0.117], [4.733, 1.506, 8.057], [0.817, 9.179, 8.607], [6.555, 3.205, 5.433], [1.732, 9.554, 0.955], [1.136, 3.148, 4.641], [4.704, 6.72, 9.172], [6.776, 6.924, 6.51], [1.914, 1.628, 8.296], [9.989, 0.892, 7.405], [4.451, 1.865, 2.281], [8.971, 9.728, 9.861], [4.097, 5.616, 1.632], [4.666, 7.668, 3.552], [10.054, 9.982, 4.651], [10.443, 7.654, 5.993], [3.768, 3.962, 3.667]], "Zr": [[5.249, 0.097, 9.739], [3.104, 7.412, 5.129], [10.337, 3.036, 1.237], [0.483, 5.772, 3.548], [6.222, 9.27, 2.651], [8.392, 6.856, 1.764], [0.646, 5.934, 6.909], [6.524, 2.6, 1.053], [8.341, 4.921, 9.043], [2.866, 7.839, 8.536], [3.376, 7.719, 1.755], [0.32, 8.819, 2.672], [5.216, 2.261, 4.159], [8.181, 0.345, 4.75], [3.375, 2.854, 9.037], [3.348, 0.363, 6.69], [8.686, 0.275, 1.044], [2.807, 4.044, 5.663], [6.411, 2.879, 7.476], [0.79, 1.226, 3.964], [1.029, 5.781, 0.078], [1.504, 0.193, 9.809], [0.313, 9.632, 6.532], [8.189, 0.369, 8.322], [6.209, 8.969, 6.601], [3.19, 3.573, 1.65]]}}, "run_times": ["melt and quench on the learned potential PET-MAD-S 1.6 (with VASP's single points, to correct its pressure), 6 runs (97 to 105 atoms): 6,334 to 11,297 s each on 4 vCPUs (AMD EPYC).", "r²SCAN+rVV10 relaxation in VASP, 6 runs (97 to 105 atoms): 307 to 902 s each on 16 vCPUs (AMD EPYC, Intel Xeon).", "r²SCAN response to a field in VASP, 4 runs (97 atoms): 846 to 2,171 s each on 16 vCPUs (AMD EPYC, Intel Xeon).", "r²SCAN+rVV10 force constants in VASP, 4 runs (97 atoms): 400 to 903 s each on 16 vCPUs (AMD EPYC, Intel Xeon).", "r²SCAN+rVV10 elastic constants in VASP, 6 runs (97 to 105 atoms): 472 to 1,446 s each on 16 vCPUs (AMD EPYC, Intel Xeon).", "HSE06 levels in VASP, 4 runs (97 atoms): 194 to 308 s each on 16 vCPUs (AMD EPYC, Intel Xeon).", "r²SCAN optical spectrum in VASP, 4 runs (97 atoms): 423 to 1,314 s each on 16 vCPUs (AMD EPYC, Intel Xeon)."]}